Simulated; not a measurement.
{"formula": "K", "space_group": "Im-3m", "property": "the elastic constants, and the bulk, shear and Young's moduli", "method": {"name": "small strains, starting from the crystal as relaxed in vdW-DF3-opt2", "program": "VASP 6.6.1", "run_in": "vdW-DF3-opt2", "as_run": ["VASP strained the relaxed crystal, in vdW-DF3-opt2."], "in_general": "The cell is strained slightly along each independent direction, its atoms are relaxed, and the elastic constants are read from the stresses, in the ground state's own method and magnetic order. The moduli are Hill's means for a dense polycrystal at 0 K. They say how a perfect crystal gives at first, and nothing of when it yields or breaks. Our DFT code, VASP or ABINIT gives the forces and stresses, and our own scripts fit the constants to them. Outside our DFT code they also relax the atoms, and they correct VASP's stress for its cutoff."}, "notes": ["VASP strained the relaxed crystal, in vdW-DF3-opt2."], "caution": "Some of these results are doubtful; see the notes after them.", "structure": {"cell": {"a": 5.17}, "sites": [["K", "2a", 0, 0, 0]], "relaxed_in": "vdW-DF3-opt2", "starting_structure": "a measured one from the Crystallography Open Database"}, "values": {"bulk_modulus_in_GPa": 4, "shear_modulus_in_GPa": 1, "Young's_modulus_in_GPa": 4}, "notes_on_the_results": {"notes": ["Elastic constants in GPa (atoms relaxed under strains of about 2%): C₁₁ = 4.4, C₁₂ = 3.7, C₄₄ = 2.9.", "A polycrystal, by Hill's mean: bulk modulus 3.9 GPa, shear modulus 1.3 GPa, Young's modulus 3.5 GPa, Poisson's ratio 0.35. The crystal is so anisotropic that the mean is only a rough guide, since Reuss's and Voigt's bounds put the shear modulus between 0.7 and 1.9 GPa."]}, "run_times": {"this_calculation": ["The learned potential PET-OMat, finite-difference Hessian to precondition DFT's relaxation, 2 runs (1 atom): 1 s each on 4 vCPUs (AMD EPYC).", "VASP, vdW-DF3-opt2 relaxation in a fixed cell for the elastic constants, 2 runs (1 atom, 18×18×18 k-mesh, 1 step): 55 to 77 s each on 16 vCPUs.", "Together these used 35 vCPU-minutes."]}}